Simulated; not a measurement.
{"material": "amorphous Sb₁₆Ge₈Te₇₆", "family": "selector and phase-change alloys", "design": {"base": "Te", "second": "Ge", "second_percent": 8, "third": "Sb", "third_percent": 16, "fourth": null, "fourth_percent": 0}, "nominal_atomic_percent": {"Ge": 8.0, "Sb": 16.0, "Te": 76.0}, "method": "One cell of this glass, which learned potentials quenched from the melt and DFT then relaxed. One cell's values scatter about the glass's. The melts were cooled under a load, which was chosen to bring six trial glasses near their measured densities. So fast a quench leaves more disorder than a real glass has, and the composition may really crystallise or unmix. VASP then calculated the cells in r²SCAN+rVV10 at one k-point, without spin. A cell counts as relaxed if no force is over 0.15 eV/Å. A learned potential proposes how the ions follow a strain or a field, and directions in which it slides are pinned. That can leave one cell's modulus a fifth too high. The moduli are Voigt's averages, an upper bound. Neighbours are counted within 0.4 Å of the sum of their covalent radii but not across four-membered rings, and their means are over the atoms. The mean bond length averages each kind of bond's median. The formation energy is from the elements' crystals and molecules, whose runs had their own cutoff and k-meshes, with no correction. The electrons' responses are plain r²SCAN's. The spectrum is of independent electrons on a finer mesh, with the empty bands raised by HSE06's shift. Tauc's line is fitted where α is 100,000 to 400,000 per cm. The index is at 1550 nm, from that spectrum alone. The index leaves out the defects' absorption, below the Tauc gap or under 0.25 eV in r²SCAN. A nearly gapless cell's index can be a fifth from the others'.", "check_against_measurements": {"summary": "Against measurements on chalcogenide films and glasses, this method's mean error, and its root-mean-square error in a change, were: density 3% low and 4% (32 cases, and 1 with no value); Young's modulus 14% low and 20% (32 cases); index 7% high and 11% (18 cases); dielectric constant κ 4% high and 24% (8 cases, and 2 with no value); Tauc gap 22% low and 29% (27 cases). Over amorphous materials of all sorts, they were 1% high and 2% for 50 bond lengths, and 1% high and 13% for 53 coordination numbers. Between like materials the Tauc gap did no better than predicting no change. There were too few cases to judge dielectric constant κ. No formation energy or thermal conductivity was compared.", "properties": {"density": {"bar": "met", "least_change_taken_as_resolved": "10%"}, "Young's modulus": {"bar": "missed, with an error in a change of 20%, against a bar of 13% and 44% for predicting no change", "least_change_taken_as_resolved": "22%"}, "refractive index": {"bar": "missed, with an error in a change of 11%, against a bar of 3.5% and 22% for predicting no change", "least_change_taken_as_resolved": "13%"}, "mean bond length": {"bar": "missed, with an error in a change of 2.7% among films, against a bar of 2% and 22% for predicting no change", "least_change_taken_as_resolved": "4%"}, "mean coordination number": {"bar": "missed, with an error in a change of 13% (15% among films), against a bar of 10% and 69% for predicting no change", "least_change_taken_as_resolved": "17%"}}, "failed": {"Tauc gap, between like materials": "an error in a change of 29%, against a bar of 9% and 24% for predicting no change"}}, "atoms_in_the_cell": {"Ge": 8, "Sb": 16, "Te": 76}, "density_g_per_cm3": 5.775, "youngs_modulus_gpa": 25.515, "mean_coordination": 2.6, "mean_bond_length_angstrom": 2.833, "formation_energy_ev_per_atom": 0.055, "bulk_modulus_gpa": 18.637, "shear_modulus_gpa": 10.031, "failures": [], "structure_from_the_learned_potential": {"cubic_cell_side_angstrom": 15.051, "positions_angstrom": {"Ge": [[2.355, 7.448, 7.451], [6.637, 5.694, 5.118], [11.923, 1.466, 15.019], [2.392, 11.412, 7.035], [9.717, 2.442, 11.232], [7.335, 5.849, 13.495], [8.487, 5.534, 0.747], [13.994, 6.262, 2.563]], "Sb": [[14.192, 7.892, 13.764], [6.587, 8.2, 8.342], [3.006, 14.448, 8.919], [12.343, 4.948, 9.982], [0.098, 0.296, 3.32], [13.029, 6.984, 6.494], [12.9, 10.679, 11.06], [11.027, 1.647, 7.328], [7.63, 14.724, 8.97], [3.138, 7.576, 13.341], [2.585, 1.29, 14.118], [4.163, 14.15, 2.002], [0.574, 3.5, 6.204], [6.084, 1.422, 12.676], [13.797, 13.617, 13.38], [10.1, 9.319, 13.536]], "Te": [[0.515, 5.502, 12.702], [9.168, 5.836, 4.41], [4.89, 5.586, 14.731], [14.098, 8.784, 3.138], [4.94, 9.802, 13.752], [4.461, 11.242, 2.327], [1.417, 5.602, 1.876], [0.668, 9.455, 7.71], [10.092, 12.839, 5.219], [1.709, 11.483, 4.148], [12.388, 9.938, 8.164], [9.941, 2.929, 14.267], [7.605, 8.256, 12.405], [13.031, 4.855, 4.539], [2.017, 5.878, 5.417], [0.027, 3.768, 14.882], [8.57, 2.39, 8.567], [9.676, 10.18, 8.724], [9.138, 1.485, 4.857], [6.775, 14.418, 3.308], [5.298, 2.465, 6.628], [8.461, 14.704, 12.08], [4.181, 2.195, 1.293], [13.004, 2.194, 2.228], [11.674, 8.662, 4.555], [14.02, 11.755, 4.917], [13.222, 12.846, 2.516], [13.697, 1.888, 13.14], [9.29, 3.484, 2.911], [10.109, 11.153, 2.559], [9.547, 5.129, 11.293], [3.942, 3.713, 12.416], [10.819, 5.704, 7.719], [12.187, 2.03, 10.082], [3.575, 11.825, 10.097], [4.697, 7.953, 10.542], [5.242, 7.667, 4.044], [0.855, 8.954, 11.618], [8.784, 8.665, 5.89], [6.71, 4.349, 11.404], [11.284, 14.866, 3.712], [12.866, 13.635, 10.714], [6.379, 11.717, 9.195], [5.302, 1.127, 9.853], [12.479, 5.635, 0.444], [14.843, 5.293, 8.664], [0.377, 13.229, 7.986], [6.69, 11.764, 6.446], [8.296, 11.636, 0.185], [13.008, 10.896, 14.138], [10.114, 11.343, 11.276], [10.362, 7.476, 0.932], [7.843, 9.875, 3.564], [1.528, 0.112, 11.236], [14.374, 0.268, 6.452], [7.882, 14.526, 0.741], [1.28, 11.649, 12.134], [11.958, 7.778, 11.887], [4.47, 14.248, 13.629], [2.601, 14.196, 4.521], [6.965, 12.316, 12.602], [2.862, 11.2, 15.002], [0.582, 2.536, 10.084], [1.937, 2.451, 3.835], [4.392, 8.975, 6.666], [2.614, 2.559, 8.045], [6.503, 7.343, 1.395], [1.815, 8.264, 0.808], [5.499, 3.579, 4.133], [6.372, 5.492, 7.697], [5.919, 14.519, 6.445], [11.416, 13.992, 14.858], [10.674, 13.936, 7.852], [1.168, 14.432, 0.722], [2.905, 6.093, 9.622], [6.89, 2.36, 0.402]]}}, "structure_relaxed_by_dft": {"cubic_cell_side_angstrom": 15.205, "positions_angstrom": {"Ge": [[2.454, 7.547, 7.623], [6.719, 5.699, 5.251], [11.789, 1.448, 15.205], [2.436, 11.691, 7.427], [10.939, 2.104, 11.579], [7.532, 5.959, 13.762], [8.712, 6.153, 0.796], [14.213, 6.42, 2.572]], "Sb": [[14.635, 7.932, 13.772], [6.795, 7.921, 8.557], [3.149, 14.982, 9.105], [12.583, 5.377, 10.058], [14.875, 0.51, 2.945], [13.159, 7.45, 6.609], [13.264, 10.385, 10.96], [10.837, 1.602, 6.858], [7.932, 14.721, 9.247], [3.379, 7.641, 13.541], [2.486, 1.417, 14.286], [4.157, 13.997, 2.159], [0.419, 3.918, 6.082], [6.114, 1.392, 12.784], [13.845, 13.702, 13.381], [10.2, 9.675, 13.762]], "Te": [[0.781, 5.483, 12.873], [9.233, 5.818, 4.54], [5.237, 5.486, 15.03], [14.349, 8.975, 2.973], [5.025, 9.938, 14.076], [4.062, 10.959, 2.59], [1.433, 5.545, 1.909], [0.776, 9.533, 7.76], [10.028, 12.903, 5.334], [1.531, 11.706, 4.184], [12.633, 10.173, 8.069], [9.52, 2.54, 14.67], [7.786, 8.332, 12.671], [13.197, 5.132, 4.598], [2.263, 6.002, 5.488], [15.058, 3.855, 15.003], [9.139, 2.232, 9.15], [9.859, 10.536, 8.492], [8.815, 1.574, 4.952], [6.484, 14.219, 3.695], [5.047, 2.046, 6.058], [8.715, 14.489, 12.027], [3.957, 1.796, 1.622], [12.703, 2.349, 2.25], [11.888, 8.958, 4.5], [13.862, 12.365, 5.064], [13.038, 13.158, 2.469], [13.388, 2.117, 13.235], [9.295, 4.102, 2.294], [10.155, 11.291, 2.655], [10.343, 4.749, 11.933], [4.359, 3.687, 12.607], [10.968, 6.12, 7.872], [12.829, 2.345, 9.455], [3.57, 11.925, 10.093], [5.028, 7.615, 10.817], [5.386, 7.882, 4.431], [1.312, 8.94, 11.653], [9.149, 8.809, 6.105], [7.495, 4.299, 11.714], [10.888, 15.148, 3.816], [12.627, 13.856, 10.794], [6.944, 11.66, 9.688], [5.555, 1.246, 9.848], [12.773, 5.867, 0.324], [15.094, 5.645, 8.577], [0.438, 13.363, 8.369], [6.809, 11.845, 6.86], [8.597, 11.514, 0.151], [13.346, 10.94, 14.094], [10.751, 11.778, 11.251], [10.701, 7.935, 0.935], [7.96, 9.917, 3.779], [1.359, 0.476, 11.356], [14.439, 14.806, 6.359], [7.502, 14.522, 1.094], [1.485, 11.74, 12.019], [12.288, 7.883, 11.872], [4.25, 14.551, 13.501], [2.29, 14.397, 4.352], [7.085, 12.303, 12.755], [2.897, 11.308, 0.046], [0.36, 2.8, 10.061], [1.429, 2.766, 3.534], [4.626, 9.089, 7.006], [2.683, 2.495, 7.701], [6.575, 7.484, 1.6], [1.747, 8.203, 0.745], [5.356, 3.841, 4.034], [6.368, 5.276, 7.791], [4.747, 13.589, 6.445], [11.53, 14.061, 14.979], [10.772, 14.1, 7.805], [0.801, 14.708, 0.54], [2.809, 6.138, 9.838], [6.65, 1.955, 0.664]]}}, "run_times": ["melt and quench on a learned NEP in LAMMPS, and an anneal on PET-MAD-S 1.6, 6 runs (100 atoms): 589 to 1,177 s each on 4 vCPUs (AMD EPYC, Intel Xeon).", "r²SCAN+rVV10 relaxation in VASP, 5 runs (100 atoms): 1,164 to 3,786 s each on 16 vCPUs (AMD EPYC, Intel Xeon).", "a step, with no result, 3 runs: 109 to 19,093 s each on 16 vCPUs (AMD EPYC, Intel Xeon).", "r²SCAN+rVV10 elastic constants in VASP, 5 runs (100 atoms): 1,407 to 2,504 s each on 16 vCPUs (AMD EPYC, Intel Xeon).", "HSE06 levels in VASP, 3 runs (100 atoms): 252 to 342 s each on 16 vCPUs (AMD EPYC).", "r²SCAN optical spectrum in VASP, 3 runs (100 atoms): 754 to 1,040 s each on 16 vCPUs (AMD EPYC, Intel Xeon)."]}